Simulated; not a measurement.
{"formula": "CsInVCl6", "space_group": "P312", "property": "magnetic ground state among collinear orders", "method": {"name": "r²SCAN+U+rVV10 (U = 1 eV on V)", "program": "dft", "known_error": "On oxides and halides with a U in our tests, it told rightly whether a magnet has a net moment or is an antiferromagnet in 158 of 184, missed measured ordered moments by 0.3 μB on average, and gave an order to 10 of 11 that really have none. Its competing phases and elements may have used any of our builds. Put on one zero, their energies agreed within 0.13 meV per atom in nine of ten, but about one magnetic run in fifty ended in another state."}, "notes": ["The moments are spins alone, and a site's is that within a sphere whose radius is about 0.4 of its atom's shortest bond.", "In our tests on five chlorides and bromides, the gap in r²SCAN with a U was up to 1.5 eV too narrow.", "The nearest spins form triangles, whose three spins can't all be opposed. So a non-collinear order, which this search leaves out, may be lower."], "caution": "Some of these results are doubtful; see the notes after them.", "structure": {"cell": {"a": 6.481, "c": 7.801}, "sites": [["Cs", "1a", 0, 0, 0], ["In", "1d", "1/3", "2/3", 0.5], ["V", "1f", "2/3", "1/3", 0.5], ["Cl", "6l", 0.3673, 0.0048, 0.3169]], "relaxed_in": "r²SCAN+U+rVV10 (U = 1 eV on V)", "starting_structure": "a calculated one from the Alexandria database"}, "values": {"magnetic_order": "antiferromagnetic", "kind_of_order_is_decided_in_this_method": true, "net_moment_μB_per_formula_unit": 0.0, "site_moments_μB": {"V": [2.47, -2.47]}, "list_of_orders": [{"order": "the ground state's order (spins opposed in 2/3 of the V–V pairs at 6.48 Å and none at 7.80 Å)", "energy_meV_per_magnetic_atom": -3.5}, {"order": "spins opposed in 2/3 of the V–V pairs at 6.48 Å and all at 7.80 Å", "energy_meV_per_magnetic_atom": -3.5}, {"order": "spins opposed in none of the V–V pairs at 6.48 Å and all at 7.80 Å", "energy_meV_per_magnetic_atom": 0.0}, {"order": "parallel spins", "energy_meV_per_magnetic_atom": 0}]}, "ground_state": {"method": "r²SCAN+U+rVV10", "program": "dft", "energy_above_hull_meV_per_atom": 30}, "notes_on_the_results": {"notes": ["By their coarse meshes of k-points, the list's energies can be several meV off.", "Spins are opposed in 2/3 of the V–V pairs at 6.48 Å and in none at 7.80 Å. The spins form alternating (100) layers, 5.6 Å apart. With its spins parallel, the net moment is 3.00 μB per formula unit, which counts the spin outside the spheres too.", "This is the lowest state found from five collinear starts. The list's distances and energies, per V, are from rougher runs with fewer k-points, on the structure relaxed from parallel spins. With the full k-points, and relaxed only where that promised a gain, this state lies 3.5 meV per V below parallel spins. Relaxing this order promised next to no gain, so its structure is the one to which the parallel start relaxed. The list leaves out the state without moments, which lies at +3036."]}}